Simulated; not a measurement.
{"formula": "In2S3", "space_group": "I4_1md", "property": "relaxed structure and formation energy", "method": {"name": "r²SCAN+rVV10", "program": "dft"}, "notes": ["A learned potential took the relaxation's first steps, and DFT finished it. No distortion of lower symmetry was looked for, except any that an order of spins or orbitals brings, so the crystal may be unstable against one.", "The hull is built from a list of measured and predicted phases of these elements, in the same method. Most of those were relaxed by a learned potential and then loosely by DFT, which in a few left the potential's cell as it was.", "A label such as S1 counts that element's sites, in the structure's order.", "The formation energy is relative to fcc In and orthorhombic S₈.", "The gap in r²SCAN+rVV10 is typically 20 to 30% too narrow, by our tests."], "values": {"formation_energy_eV_per_atom": -0.664, "energy_above_hull_meV_per_atom": 108, "cohesive_energy_eV_per_atom": 3.57, "band_gap_eV": 2.25, "gap_is_direct": true, "least_direct_gap_eV": 2.25, "density_g_per_cm3": 3.63, "volume_Å3_per_atom": 29.82, "magnetic_order": "none", "dimensions_of_bonding": 3, "is_polar": true, "nearest_neighbours_Å": {"In–S": 2.41}, "neighbours": {"In": "4 S (1 at 2.41, 1 at 2.47 and 2 at 2.53 Å) [InS₄, with angles of 92, 100, 116 and 126°]", "S1": "2 In at 2.41 Å (104° apart)", "S2": "3 In (1 at 2.47 and 2 at 2.53 Å)"}, "shortest_distances_of_other_pairs_Å": {"In–In": 3.42}, "lowest_mixture_of_other_formulas": [{"formula": "In11S16", "space_group": "P-4m2", "share_of_atoms": 0.982, "formation_energy_eV_per_atom": -0.751, "structure_is_from": "the Materials Project"}, {"formula": "S", "share_of_atoms": 0.018}], "energy_above_that_mixture_meV_per_atom": 73}, "measured": ["Measured on In2S3 (I41/amd): band gap 1.96 eV.", "Measured on In2S3 (I41/amd): band gap 2.1 eV.", "Measured on In2S3 (β, I41/amd): band gap 2.0 eV.", "Measured on In2S3 (I41/amd): cohesive energy 3.45 eV per atom (heats of formation).", "Measured on In2S3 (β, I41/amd): density 4.63 g/cm³ (300 K).", "Measured on In2S3 (I41/amd): density 4.63 g/cm³.", "Measured on In2S3 (I41/amd): formation enthalpy -85 kcal/mol (298 K).", "Measured on In2S3 (I41/amd): formation enthalpy -82.8 kcal/mol (Knudsen mass spectrometry).", "Measured on In2S3 (I41/amd): formation enthalpy -360 kJ/mol (298 K, thermochemical tables).", "Measured on In2S3 (β, I41/amd): smallest direct gap 2.03 eV (300 K, optical).", "Measured on In2S3 (β, I41/amd): smallest direct gap 2.0 eV (300 K, optical).", "Measured on In2S3 (R-3c): volume 21.83 Å³/atom (diffraction)."], "structure": {"cell": {"a": 7.224, "c": 11.431}, "sites": [["In", "8b", 0, 0.2365, 0], ["S", "4a", 0, 0, 0.621], ["S", "8b", 0, 0.2473, 0.216]], "relaxed_in": "r²SCAN+rVV10", "before_relaxation": {"source": "a calculated one from the Alexandria database", "space_group": "I4_1md", "cell": {"a": 7.35, "c": 11.718}, "sites": [["In", "8b", 0, 0.2365, 0], ["S", "4a", 0, 0, 0.6257], ["S", "8b", 0, 0.2507, 0.2134]]}}, "notes_on_the_results": {"notes": ["Through its 4 S, In shares an edge with 1 In, and corners with 5 In (In–S–In 100 to 104°).", "The crystal lies 108 meV per atom above another structure of this formula, a measured one (COD 4000813) in space group I4_1/amd. That structure has a formation energy of −0.772 eV per atom and 23.7 Å³ per atom, and is listed with 40 atoms in its primitive cell. On its own mesh of k-points, that structure's gap is 1.5 eV in r²SCAN+rVV10.", "No moments survive from a start with parallel spins.", "The band gap is direct, at Γ."], "on_the_method": {"known_error": "On compounds with a large volume per atom in our tests, it missed measured formation enthalpies by 0.06 eV per atom and volumes by 1.7% on average. Its competing phases and elements may have used any of our builds. Put on one zero, their energies agreed within 0.13 meV per atom in nine of ten, but about one magnetic run in fifty ended in another state."}}, "run_times": {"relaxation_and_ground_state": ["The learned potential PET-MAD, first guess at the structure, which DFT may not use (10 atoms): 17 s on 4 vCPUs (AMD EPYC).", "r²SCAN+rVV10 single point, 2 runs (10 atoms): 11 s (5×5×5 k-mesh) and 13 s (32 k-points, spin-polarised) on 4 vCPUs (AMD EPYC).", "r²SCAN+rVV10 relaxation (10 atoms, 32 k-points, 6 steps): 17 s on 4 vCPUs (AMD EPYC).", "r²SCAN+rVV10 single point with band energies, 2 runs (10 atoms, 32 k-points): 9 s (bands at 3 k-points) and 14 s (bands at 42 k-points) on 4 vCPUs (AMD EPYC).", "Together these used 5.4 vCPU-minutes."]}}